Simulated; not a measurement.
{"formula": "Fr3PaF8", "space_group": "I4/mmm", "property": "spin–orbit splittings at the band edges", "method": {"name": "r²SCAN with spin–orbit coupling", "program": "dft", "known_error": "In our tests on 11 semiconductors with no atom heavier than tellurium, r²SCAN's split-off energies were typically 5% under the measured ones (in Carrier and Wei, arXiv:cond-mat/0403409), while its gaps are usually too narrow, and its spin splittings have had only one test against measurement (Sakano et al., arXiv:1205.3005)."}, "notes": ["The bands, and so the gap, were made self-consistent with spin–orbit coupling, with no atom moved.", "The crystal has an inversion, which with time reversal keeps every level twofold, so no band's spins are split.", "Coordinates of k are in the reciprocal axes of the conventional cell.", "The remaining notes are on the crystal's structure and ground state.", "Nearly all the compounds of Fr from which the hull is built are copies of like elements' compounds, so a missing competing phase is likelier than usual.", "Few compounds of Pa have been made, so a missing competing phase is likelier than usual.", "Where empty 5f levels set the gap, that in r²SCAN can be far narrower than a hybrid functional's, and we haven't tested it against measurement.", "With spin–orbit coupling a gap in r²SCAN is usually too narrow, so it needn't be nearer the real one than the gap without."], "structure": {"cell": {"a": 6.604, "c": 12.934}, "sites": [["Fr", "2a", 0, 0, 0], ["Fr", "4d", 0, 0.5, 0.25], ["Pa", "2b", 0, 0, 0.5], ["F", "16m", 0.1939, 0.1939, 0.4009]], "relaxed_in": "r²SCAN", "starting_structure": "a guess, made by putting other elements into another crystal's structure, with its cell estimated from like compounds, by learned potentials and a fit to DFT's volumes"}, "values": {"r²SCAN_gap_without_the_coupling_eV": 5.06, "r²SCAN_gap_with_the_coupling_eV": 4.76, "valence_top_at": "zone-boundary point k = (0.5, 0.5, 0)", "conduction_bottom_at": "zone-boundary point k = (0.5, 0, 0.5)", "valence_spin_splitting_meV": 0, "valence_spin_splitting_coefficient_α_eV_Å": 0, "conduction_spin_splitting_meV": 0, "conduction_spin_splitting_coefficient_α_eV_Å": 0}, "ground_state": {"method": "r²SCAN", "program": "dft", "energy_above_hull_meV_per_atom": 0, "magnetic_order": "none"}, "notes_on_the_results": {"notes": ["Without the coupling, neither edge is a threefold level that lies clear of the other bands, so no split-off energy is given."]}, "run_times": {"this_property": ["r²SCAN+SOC single point with band energies (12 atoms, 32 k-points, with a search for the band edges over many further k-points): 93 s on 16 vCPUs (AMD EPYC)."]}}